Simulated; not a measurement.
{"material": "amorphous In₇₈Zn₂₂ oxide", "nominal_atomic_percent": {"In": 32.64, "O": 58.16, "Zn": 9.21}, "how_its_cells_were_made": "The learned potential PET-MAD-S 1.6 cooled 6 melts of about 98 atoms (starting temperature 3100 to 3400 K) at 69 to 75 K/ps, with its pressure corrected to DFT's, to 45% of their starting temperature, and then to 300 K in a few ps. VASP, in r²SCAN+rVV10 without spin, then relaxed each glass's atoms and volume at 0 K. Springs kept the hot anions from pairing. So fast a quench leaves more disorder than a real glass has, and the composition may really crystallise or unmix.", "cell": "Number 6 of 6. One cell's values scatter about the glass's.", "atoms_in_the_cell": {"In": 32, "O": 57, "Zn": 9}, "structure": {"method": "A learned potential's quench, last relaxed in r²SCAN+rVV10 by our DFT code.", "cubic_cell_side_angstrom": 10.847, "positions_angstrom": {"In": [[7.11, 5.09, 0.84], [2.21, 4.27, 3.31], [2.51, 4.83, 9.06], [6.94, 0.13, 4.92], [5.84, 9.83, 8.31], [10.27, 4.5, 0.63], [3.65, 10.61, 10.74], [7.88, 6.85, 6.1], [0.59, 9.58, 0.65], [10.73, 7.47, 8.85], [1.32, 9.84, 6.57], [10.79, 4.96, 6.66], [5.41, 5.88, 8.38], [8.8, 2.11, 9.77], [5.06, 7.75, 0.29], [3.9, 0.98, 5.88], [3.28, 3.88, 6.2], [4.93, 5.97, 3.32], [4.06, 3.32, 0.77], [2.33, 8.85, 3.25], [8.29, 8.9, 10.62], [7.27, 3.1, 6.65], [5.02, 8.39, 5.57], [1.46, 1.73, 8.71], [10.24, 6.61, 3.04], [1.98, 6.59, 0.71], [9.9, 9.6, 4.22], [2.24, 6.9, 5.89], [7.08, 8.47, 2.87], [9.1, 3.9, 4.04], [1.25, 1.25, 3.82], [9.34, 1.03, 1.9]], "O": [[7.21, 3.47, 4.62], [2.44, 2.94, 10.24], [7.75, 1.69, 0.7], [2.52, 0.47, 7.46], [10.62, 9.29, 7.81], [8.29, 10.74, 3.34], [1.44, 8.26, 10.1], [8.37, 8.95, 5.62], [4.87, 2.63, 6.88], [9.38, 6.38, 7.59], [9.55, 5.85, 4.87], [0.82, 5.43, 10.23], [1.22, 6.39, 7.67], [10.29, 2.36, 3.31], [3.58, 7.4, 4.27], [4.71, 4.11, 9.64], [5.73, 3.93, 1.86], [6.11, 6.81, 1.84], [1.54, 5.08, 5.14], [8.1, 0.9, 6.42], [4.57, 1.09, 1.28], [9.34, 7.19, 10.39], [0.44, 10.57, 2.59], [3.52, 9.0, 1.42], [2.42, 2.36, 5.09], [5.22, 0.65, 9.56], [9.53, 3.41, 6.16], [3.71, 5.64, 7.21], [7.05, 5.16, 7.29], [6.57, 6.48, 10.07], [0.66, 5.18, 2.22], [9.1, 8.25, 2.72], [2.91, 10.62, 4.19], [8.8, 5.06, 2.16], [5.33, 1.34, 4.27], [4.18, 4.33, 4.28], [9.59, 10.39, 0.35], [4.41, 9.01, 9.58], [3.04, 8.56, 6.89], [1.59, 3.6, 7.62], [10.37, 2.42, 0.44], [3.37, 5.38, 1.79], [7.79, 9.85, 8.86], [6.42, 7.0, 4.54], [10.29, 1.55, 8.42], [2.39, 2.5, 2.26], [5.37, 10.37, 6.38], [0.94, 7.87, 2.0], [6.56, 9.36, 0.84], [0.88, 8.41, 4.86], [1.69, 0.33, 10.56], [8.54, 4.32, 10.28], [7.21, 2.5, 8.58], [0.08, 0.27, 5.4], [5.63, 9.56, 3.81], [3.55, 6.55, 9.97], [6.01, 7.78, 7.34]], "Zn": [[9.95, 1.57, 6.49], [8.88, 9.98, 7.28], [4.5, 0.13, 2.95], [5.64, 3.08, 3.62], [1.34, 1.99, 0.76], [6.32, 0.55, 0.44], [8.24, 5.75, 9.01], [2.91, 8.04, 8.77], [5.3, 2.45, 8.82]]}}, "density": {"method": "The volume that VASP's r²SCAN+rVV10 gave after the learned potential's quench.", "known_error": "It was 4% from the measured density (root mean square) in 45 oxide glasses and dense films.", "g_per_cm3": 6.73}, "thermal_conductivity": {"method": "Calculated by the harmonic theory of Allen and Feldman, in r²SCAN+rVV10 without spin, by our plane-wave PAW DFT code. That relaxed the cell's atoms again at its volume, to 0.003 eV/Å, and found its force constants by perturbation theory, at 500 eV and Γ. They were interpolated to 4×4×4 wavevectors, with the long-ranged forces of the Born charges. A mode's diffusivity sums its couplings to the others by the heat flux, and we gave that sum's delta function a Gaussian's standard deviation of 0.96 meV, which is four spacings of the lower half of the modes. The modes have Bose–Einstein statistics, and the structure is frozen at every temperature. Anharmonicity, the long free paths of sound waves, any electrons' heat and a film's interfaces are left out.", "known_error": "It usually reads low, and it failed its check on films. For about 55 bulk oxide glasses at room temperature, it gave a median 0.8 of the measured value, and 0.65 to 1.1 for eight in ten. About a quarter of those were measured as diffusivities, which we multiplied by our own heat capacities. For 19 oxide and nitride films the median was 0.8 too, but that range was 0.5 to 1.6, and it predicted the changes between one laboratory's films no better than assuming none. In–Zn and In–Ga–Zn oxides read 0.45 to 0.75, and no oxide of Hf or Zr could be checked. Other temperatures are nearly unchecked, and the cold values can be much lower still, as Si₃N₄'s was at 100 K.", "at_300_k_w_per_m_k": 0.793, "along_x_y_and_z_at_300_k_w_per_m_k": [0.783, 0.757, 0.839], "by_temperature_w_per_m_k": {"100 K": 0.476, "150 K": 0.607, "200 K": 0.695, "250 K": 0.753, "300 K": 0.793, "400 K": 0.84, "500 K": 0.865, "600 K": 0.879}}, "dielectric_response": {"method": "Perturbation theory in r²SCAN+rVV10 by our DFT code, on a shifted 2×2×2 mesh, with the ions' part from the harmonic modes at Γ. One soft mode can dominate that part in a cell.", "known_error": "These weren't themselves checked against measurements. In 356 oxide cells both constants were a median 2% above those of a method in VASP, whose static constant erred by about 25% against measured oxides. That one was 1.6 to 1.8 times too high for five of nine films with much La or Zr, and only 0.4 to 0.6 of the four highest measured constants, those of Nb₂O₅, SrTa₂O₆, LaLuO₃ and a bismuth borate.", "electronic_dielectric_constant": 4.58, "static_dielectric_constant": 17.1, "mean_born_charges_e": {"In": 3.25, "O": -2.16, "Zn": 2.14}}, "run_times": ["r²SCAN+rVV10 relaxation, perturbation theory with a field and Allen–Feldman sums in our DFT code (98 atoms): 712 s on 16 vCPUs (AMD EPYC)."]}